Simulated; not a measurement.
{"formula": "Ca3Au3Sn2", "space_group": "Cmcm", "property": "Mössbauer parameters", "of": {"nucleus": "197Au"}, "method": {"name": "r²SCAN", "program": "dft", "known_error": "Those of linear gold(I) were 11 to 38% too small, and those of square-planar gold(III) up to 1.9 mm/s off, most of all where the measured one is near zero."}, "notes": ["Spin–orbit coupling is left out, which can move the gradients at and beside Au and Sn. In our tests it moved some heavy elements' by next to nothing, and Bi's in Bi₂Se₃ by over half.", "The line was fitted to shifts from −1.47 to +2.45 mm/s, so one outside that range may be further off."], "structure": {"cell": {"a": 4.588, "b": 11.355, "c": 15.249}, "sites": [["Ca", "4c", 0, 0.1256, 0.25], ["Ca", "8f", 0, 0.4217, 0.1061], ["Au", "4c", 0, 0.8482, 0.25], ["Au", "8f", 0, 0.1101, 0.0415], ["Sn", "8f", 0, 0.2862, 0.5991]], "relaxed_in": "r²SCAN", "starting_structure": "a calculated one from the Alexandria database"}, "values": {"sites": {"Au1": {"isomer_shift_mm_per_s": null, "quadrupole_splitting_mm_per_s": 1.9, "Vzz_1e21_V_per_m2": 16.5, "asymmetry": 0.72, "Vzz_axis": "along a"}, "Au2": {"isomer_shift_mm_per_s": null, "quadrupole_splitting_mm_per_s": 1.88, "Vzz_1e21_V_per_m2": 17.7, "asymmetry": 0.14, "Vzz_axis": "at 86° to its shortest bond (to Sn)"}}}, "ground_state": {"method": "r²SCAN", "program": "dft", "energy_above_hull_meV_per_atom": 91, "magnetic_order": "none"}, "notes_on_the_results": {"notes": ["The parameters are for atoms at rest. Velocities are for the γ ray of 77.3 keV. The splitting has the sign of eQVzz, for the ground level's tabulated quadrupole moment Q of +547 mb (Stone, IAEA, INDC(NDS)-0833, 2021). A site's number counts its element's sites in the structure's order.", "At Au1 the isomer shift comes out as +5.02 mm/s.", "At Au2 the isomer shift comes out as +3.98 mm/s.", "By Löwdin's projections in the DFT code, Au1's d orbitals hold 9.68 electrons, and dxy + dx²−y² − (dxz + dyz)/2 − dz² is −0.04, with z along the axis of Vzz; Au2's d orbitals hold 9.64 electrons, and dxy + dx²−y² − (dxz + dyz)/2 − dz² is −0.01, with z along the axis of Vzz. These counts move charge from anions to cations, so they compare only between sites with like neighbours, and to about 0.03 electron. A positive imbalance makes Vzz more positive, but uneven p orbitals, which aren't counted, often outweigh it.", "The isomer shift is against a source in Pt, from the density at the nucleus by a straight line that is fitted to the measured shifts of 12 sites. It misses those by nearly a fifth of their range, so the shift isn't given as a value."]}, "run_times": {"this_property": ["r²SCAN single point with electric field gradients (16 atoms, 480 k-points): 3.2 min on 4 vCPUs (Intel Xeon).", "r²SCAN single point with electric field gradients on a coarser k-mesh as a check (16 atoms, 288 k-points): 2.8 min on 4 vCPUs (Intel Xeon).", "r²SCAN single point (16 atoms, 288 k-points): 39 s on 16 vCPUs (Intel Xeon).", "Together these used 35 vCPU-minutes."]}}